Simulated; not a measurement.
{"property": "core-level binding energies and their shifts (XPS)", "surface": "β-Si₃N₄(0001) with 6.0 NH₂ and 6.0 NH per nm²", "species": "O3 (ozone), after a reaction on the surface. It is split into O2 (bonded to the surface's Si) and H2NO (with NH2 from the slab, with no bond to the surface). Within the adsorbate 1 O–O bond opened. Within the slab 1 Si–N bond opened.", "structure_from": "r²SCAN+rVV10 in our DFT code relaxed it, after a search with a learned potential. That search was for the whole adsorbate and met this product on the way, so other products may lie lower, and the barrier to it wasn't calculated. In that functional it lies at -1.61 eV from the clean slab and the free adsorbate.", "series": ["Core levels of the products of the adsorption of oxidants on β-Si₃N₄(0001) with 6.0 NH₂ and 6.0 NH per nm², changing the oxidant", "Core levels of the products of the adsorption of O3 on NHx-ended nitrides, changing the nitride", "Core levels of the products of the adsorption of O3 on NHx-ended silicon nitride, changing its form and face", "Core levels of the products of the adsorption of O3 on the metals, nitrides and oxides that meet in selective deposition, changing the surface", "Core levels of the products of the adsorption of O3 on β-Si₃N₄(0001), changing how the surface is ended"], "slab": "The slab was cut from the bulk crystal, with five atomic planes. Its lowest layers are held at the bulk's places, and their cut bonds are capped with H. Its top was annealed with the learned potential PET-MAD-S 1.6, and r²SCAN+rVV10 then chose among several forms. Here its cell has 45 Si, 69 N, 45 H and 3 O in all, on 1.50 nm², which makes 0.67 of the added species per nm². The crystal's own narrow channels run straight through the slab, to its held back.", "definition": "A binding energy is the energy that takes one electron out of that atom's core shell, with the other electrons relaxed and the nuclei held, as in the main line of an X-ray photoelectron spectrum (XPS). It counts from the clean face's vacuum level, with the substrate's own lines held where they are on the clean face, as spectra are aligned in practice. A measured spectrum counts from the sample's Fermi level, and so lies several eV lower, so it's the distances between the lines here, the substrate's included, that compare with one. A shift is this line less the other, so that a positive one is a higher binding energy. Its initial-state part is the change in the depth of the shell's Kohn–Sham level without a hole, and its final-state part is the rest, which is negative where the hole is better screened. Satellites, multiplets and vibrations are left out.", "method": "Plane-wave PAW DFT in VASP 6.6.1, in r²SCAN, HSE06 and PBEsol, all on that one structure, with a cutoff of 450 eV, real-space projectors, Gaussian smearing of 0.05 eV, the Γ point, and the Coulomb kernel cut off across the vacuum. The PAW files are Si_GW, N_GW, H and O. Each energy is the difference of two self-consistent total energies, with and without the hole (ΔSCF). The hole is spherical and has no spin, and the rest of the core is frozen. The runs have no spin. The electron leaves the slab. Our own classical correction turns the thin slab, with a hole in every cell, into a thick solid with one hole. It treats the hole as a charge in a layered dielectric (after Komsa and Pasquarello, Phys. Rev. Lett. 110, 095505, 2013), whose permittivity is the slab's own answer to a field in r²SCAN. With a hole the bands' fillings are held, with few or no empty bands, so VASP's warnings of too few bands and of their order are expected. The energy is minimised until a step gains under 3 meV, or for at most 16 steps (twice, if those still gain over 30), in PBEsol from the ground state's orbitals, and then in each other functional from the last one's. That aims at the state which grows out of the ground state, though where the hole pulls an empty level down, electrons can drift into it. Charges are Bader's, from critic2, and count the hole's own. They're only a rough guide to a shift, since a hole makes its atom's basin swell, and the border between two atoms of one element moves easily. So a species' gain of Bader electrons overstates what the hole draws from the slab, most of all where its atom is bonded to the surface. A bond here is a distance within about 0.4 Å of the sum of two covalent radii.", "scale": "The calculation gives only differences, so each functional is made to match one measured line of each element, which no shift depends on: O 1s at 539.9 eV in H2O gas (as given by Ozaki et al., 2016); Si 2p3/2 at 107.1 eV in SiH4 gas (our estimate from the 107.3 eV that Ozaki et al., 2016 give for Si 2p, which we take for the doublet's centre); N 1s at 405.52 eV in NH3 gas (as given by Jana and Herbert, 2023).", "known_errors": "Our lab check was on OH, water and small molecules on oxides, half of them on TiO₂. r²SCAN missed 14 measured shifts between two lines of one element in one sample by 0.30 eV on average, or 11% of their mean size (HSE06 by 0.31 eV and PBEsol by 0.29 eV), and by 1.1 at most, and had the right sign in 14 of the 14 of 0.2 eV or more. It missed 4 distances between lines of unlike elements by 0.34 eV on average, or 0.16% (HSE06 by 0.26 eV and PBEsol by 0.53 eV), and by 0.5 at most. That met our own marks. It had no case like this one, with such a species on this sort of substrate, so these values' errors may be larger. On the molecules by which we chose the PAW files, r²SCAN's shifts differed on average from those of all-electron PySCF, whose whole core relaxes, by 0.03 eV for O (2%; 8 molecules; 0.05 eV in the final-state part alone), 0.18 eV for Si (7%; 6 molecules; 0.11 eV in the final-state part alone) and 0.04 eV for N (1%; 8 molecules; 0.02 eV in the final-state part alone). In tests on a few insulators and semiconductors, a line moved by 0.03 eV on average and 0.16 at most with the holes twice as far apart, at the same coverage (21 holes, in PBEsol); by 0.03 eV on average and 0.10 at most with a thicker slab (9 holes, in PBEsol); by 0.01 eV on average and 0.08 at most with a finer k-mesh (15 holes, in PBEsol); by 0.03 eV on average and 0.13 at most with a cutoff of 600 eV and exact projectors (9 holes, in r²SCAN). Between our thin slabs of one compound, the distance of the substrate's own lines from each other varies by up to about 0.4 eV (0.7 in SrTiO₃). No shift of a surface species from a free molecule was checked against measurements, and such a one also has the error of the face's vacuum level. The lines are for this coverage, and include the field of the species in the other cells. In three PBEsol tests outside metals, a quarter of the coverage moved a line by 0.14 to 0.37 eV, or 14 to 27% of the species' change to the vacuum level. A line also depends on its structure: bonds 0.02 Å shorter moved one molecule's Hf 4f by 0.22 eV.", "substrate": {"about": "Its own lines are of a hole on one atom near the clean slab's middle, which is only 4 Å under its outermost atoms, moved by their initial-state shifts to the mean of that element's atoms there.", "binding_energy_eV": {"Si 2p3/2": {"r²SCAN": 104.67, "HSE06": 104.68, "PBEsol": 104.55}, "N 1s": {"r²SCAN": 400.42, "HSE06": 400.44, "PBEsol": 400.55}}, "standard_deviation_of_those_atoms'_levels_in_r²SCAN_eV": {"Si": 0.05, "N": 0.1}, "electronic_permittivity_in_the_slab's_middle_in_r²SCAN": 4.0, "change_of_the_vacuum_level_from_the_clean_face's_in_r²SCAN_eV": 0.47}, "lines": [{"line": "O 1s", "atom": "O1", "which_is": "O in O2, bonded to O, and to Si of the surface", "atoms_like_it_with_itself": 1, "bond_lengths_ang": {"O": [1.39], "surface Si": [1.72]}, "hydrogen_bonds": ["accepted from N, 2.25 Å from the H"], "height_over_the_clean_face's_outermost_heavy_atom_ang": -0.1, "doubt": "Its energy was slow to settle, probably as electrons drifted into a level that the hole pulls down. So every functional's value may include some or all of that transfer, and a measured line may be split, or lie higher. ", "binding_energy_eV": {"r²SCAN": 536.7, "HSE06": 536.62, "PBEsol": 536.84}, "shifts": [{"from": "free O3's O bonded to O", "eV": {"r²SCAN": -5.05, "HSE06": -5.13, "PBEsol": -4.94}, "initial-state_part_in_r²SCAN_eV": -2.66, "final-state_part_in_r²SCAN_eV": -2.39}], "in_r²SCAN": {"bader_charge_without_and_with_the_hole_e": [-0.78, -0.47], "species'_gain_of_bader_electrons_with_the_hole": 0.38, "correction_for_the_hole's_images_already_included_eV": 2.09}}, {"line": "O 1s", "atom": "O2", "which_is": "O, bonded to N of the surface", "atoms_like_it_with_itself": 1, "bond_lengths_ang": {"surface N": [1.26]}, "height_over_the_clean_face's_outermost_heavy_atom_ang": 1.6, "binding_energy_eV": {"r²SCAN": null, "HSE06": null, "PBEsol": null}}, {"line": "O 1s", "atom": "O3", "which_is": "O in O2, bonded to O", "atoms_like_it_with_itself": 1, "bond_lengths_ang": {"O": [1.39]}, "height_over_the_clean_face's_outermost_heavy_atom_ang": 1.0, "rerun": "So r²SCAN and HSE06 were run again from r²SCAN's own ground state, which stops sooner, with less of that transfer, and those are the values here. Where a transfer is real, the first value may be the better one. PBEsol's correction for the images takes the new dipole too. At first r²SCAN gave 535.59 eV.", "doubt": "Its energy was slow to settle, probably as electrons drifted into a level that the hole pulls down. So every functional's value may include some or all of that transfer, and a measured line may be split, or lie higher. ", "binding_energy_eV": {"r²SCAN": 535.88, "HSE06": 535.79, "PBEsol": 535.95}, "shifts": [{"from": "free O3's O bonded to O", "eV": {"r²SCAN": -5.87, "HSE06": -5.96, "PBEsol": -5.82}, "initial-state_part_in_r²SCAN_eV": -2.86, "final-state_part_in_r²SCAN_eV": -3.01}], "in_r²SCAN": {"bader_charge_without_and_with_the_hole_e": [-0.25, -0.15], "species'_gain_of_bader_electrons_with_the_hole": 0.53, "correction_for_the_hole's_images_already_included_eV": 2.15}}, {"line": "Si 2p3/2", "atom": "Si4", "which_is": "surface Si bonded to 3 N, and to O of the species", "atoms_like_it_with_itself": 1, "bond_lengths_ang": {"N": [1.7, 1.7, 1.72], "species O": [1.72]}, "height_over_the_clean_face's_outermost_heavy_atom_ang": -1.5, "binding_energy_eV": {"r²SCAN": 105.07, "HSE06": 105.09, "PBEsol": 104.94}, "shifts": [{"from": "the substrate's own line", "eV": {"r²SCAN": 0.4, "HSE06": 0.41, "PBEsol": 0.39}, "initial-state_part_in_r²SCAN_eV": 0.25, "final-state_part_in_r²SCAN_eV": 0.15}], "in_r²SCAN": {"bader_charge_without_and_with_the_hole_e": [3.1, 3.12], "correction_for_the_hole's_images_already_included_eV": 1.94}}, {"line": "N 1s", "atom": "N5", "which_is": "surface N bonded to 2 H, and to O of the species", "atoms_like_it_with_itself": 1, "bond_lengths_ang": {"H": [1.02, 1.02], "species O": [1.26]}, "height_over_the_clean_face's_outermost_heavy_atom_ang": 1.1, "rerun": "So r²SCAN and HSE06 were run again from r²SCAN's own ground state, which stops sooner, with less of that transfer, and those are the values here. Where a transfer is real, the first value may be the better one. PBEsol's correction for the images takes the new dipole too. At first r²SCAN gave 405.00 eV.", "doubt": "Its energy was slow to settle, probably as electrons drifted into a level that the hole pulls down. So every functional's value may include some or all of that transfer, and a measured line may be split, or lie higher. ", "binding_energy_eV": {"r²SCAN": 405.2, "HSE06": 405.21, "PBEsol": 405.09}, "shifts": [{"from": "the substrate's own line", "eV": {"r²SCAN": 4.78, "HSE06": 4.78, "PBEsol": 4.54}, "initial-state_part_in_r²SCAN_eV": 4.16, "final-state_part_in_r²SCAN_eV": 0.62}], "in_r²SCAN": {"bader_charge_without_and_with_the_hole_e": [-0.4, -0.73], "correction_for_the_hole's_images_already_included_eV": 2.15}}], "agreement_of_the_functionals": {"shifts_whose_sign_they_agree_on": 4, "shifts_whose_sign_they_disagree_on": 0, "their_mean_span": "0.15 eV, or 4% of the shifts' mean size"}, "clean_face's_top_atoms'_binding_energies_in_r²SCAN_eV": ["N bonded to 2 H and Si, 0.0 Å deep: 402.16", "Si bonded to 4 N, 1.4 Å deep: 104.83", "N bonded to H and 2 Si, 1.5 Å deep: 400.95", "N bonded to 3 Si, 1.2 Å deep: 400.59", "Si bonded to 4 N, 2.9 Å deep: 104.71", "N bonded to 3 Si, 2.9 Å deep: 400.64"], "structure": {"about": "In Å, with z along the outward normal. The atoms with lines are numbered, and the rest of the species and the slab's nearest atoms follow.", "cell_ang": [[13.158, 0.0, 0.0], [-6.579, 11.395, 0.0], [0.0, 0.0, 21.0]], "atoms": ["O1 0.00 0.00 0.00", "O2 1.04 -1.45 1.74", "O3 -0.52 -0.73 1.06", "Si4 -0.42 -0.94 -1.37", "N5 1.98 -0.84 1.15", "H 2.16 -1.07 0.17", "H 2.13 0.14 1.39", "N -2.10 -1.17 -1.24", "N 0.33 -2.47 -1.37", "N 0.13 -0.15 -2.79", "H -1.43 1.62 -0.66", "H -0.13 -3.10 -0.70", "H 1.70 -3.14 0.32", "H 4.34 -0.71 0.27", "H 1.77 1.78 -0.65", "H -1.94 -2.92 0.87", "N 2.16 1.20 -1.39", "Si -0.37 -0.96 -4.25", "Si -3.14 0.19 -1.33", "N 4.49 0.27 0.08", "Si -2.74 -2.77 -1.32", "N -2.11 1.56 -1.41", "Si 1.16 1.24 -2.78", "Si 0.80 -3.36 -2.77", "H -3.57 -0.15 0.92", "H 4.63 0.82 0.91", "N 2.45 -3.77 0.09", "N -2.08 -1.16 -4.23", "H 2.94 -4.06 0.92"]}, "run_times": ["the ground state of a slab in VASP, in PBEsol and then r²SCAN and then HSE06, with its answer to a field (162 atoms): 1,080 s on 16 vCPUs (Intel Xeon).", "a core hole of a slab in VASP, in PBEsol and then r²SCAN and then HSE06, 5 runs (162 atoms): 820 to 1,843 s each on 16 vCPUs (AMD EPYC).", "a core hole of a slab in VASP, in r²SCAN and then HSE06, 2 runs (162 atoms): 1,029 to 1,774 s each on 16 vCPUs (AMD EPYC, Intel Xeon)."]}